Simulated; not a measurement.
{"formula": "Cs2TlCuBr4", "space_group": "Cmcm", "property": "electric field gradients and quadrupole couplings", "method": {"name": "r²SCAN+rVV10", "program": "dft", "known_error": "In our tests on 74 crystals, 83 quadrupole couplings of various elements lay typically 10% from the measured ones, and within 25% four times in five, though small ones can be far off."}, "notes": ["The gradients are for atoms at rest. Vzz is the tensor's principal value of largest size. A coupling is the size of eQVzz/h, for the isotope's tabulated quadrupole moment Q (Stone, IAEA, INDC(NDS)-0833, 2021). A site's number counts its element's sites in the structure's order.", "Spin–orbit coupling is left out, which can move the gradients at and beside Tl. In our tests it moved some heavy elements' by next to nothing, and Bi's in Bi₂Se₃ by over half.", "We haven't compared a gradient at Tl with measurement, so the known error doesn't cover it.", "The remaining notes are on the crystal's structure and ground state.", "r²SCAN binds monovalent Cu in halides too weakly against divalent Cu and the metal, by 0.3 to 0.5 eV for each Cu atom in our tests against measurement. So it makes the real CuCl, CuBr and CuI unstable, and halides with less Cu too stable.", "r²SCAN+rVV10 puts Cu's and Ag's filled d levels too high, so such a compound's gap is typically 1 to 2 eV too narrow, and can close.", "With spin–orbit coupling a gap in r²SCAN+rVV10 is usually too narrow, so it needn't be nearer the real one than the gap without."], "structure": {"cell": {"a": 4.482, "b": 18.797, "c": 17.41}, "sites": [["Cs", "8f", 0, 0.3698, 0.0484], ["Tl", "4c", 0, 0.175, 0.25], ["Cu", "4c", 0, 0.7938, 0.25], ["Br", "4a", 0, 0, 0], ["Br", "4c", 0, 0.3583, 0.25], ["Br", "8f", 0, 0.2694, 0.627]], "relaxed_in": "r²SCAN+rVV10", "starting_structure": "a calculated one from the Alexandria database"}, "values": {"sites": {"Cs": {"Vzz_1e21_V_per_m2": -7.01, "asymmetry": 0.28, "isotope": "133Cs", "quadrupole_coupling_size_MHz": 0.581, "highest_NQR_line_MHz": 0.124}, "Tl": {"Vzz_1e21_V_per_m2": -4.1, "asymmetry": 0.32}, "Cu": {"Vzz_1e21_V_per_m2": 3.16, "asymmetry": 0.8, "Vzz_axis": "along b", "isotope": "63Cu", "quadrupole_coupling_size_MHz": 16.8, "highest_NQR_line_MHz": 9.26}, "Br1": {"Vzz_1e21_V_per_m2": -2.83, "asymmetry": 0.31, "isotope": "79Br", "quadrupole_coupling_size_MHz": 21.1, "highest_NQR_line_MHz": 10.7}, "Br2": {"Vzz_1e21_V_per_m2": 18.9, "asymmetry": 0.79, "isotope": "79Br", "quadrupole_coupling_size_MHz": 141, "highest_NQR_line_MHz": 77.6}, "Br3": {"Vzz_1e21_V_per_m2": 14.8, "asymmetry": 0.0, "isotope": "79Br", "quadrupole_coupling_size_MHz": 111, "highest_NQR_line_MHz": 55.4}}}, "ground_state": {"method": "r²SCAN+rVV10", "program": "dft", "energy_above_hull_meV_per_atom": 123, "magnetic_order": "none"}, "notes_on_the_results": {"notes": ["By Löwdin's projections, Cu's d orbitals hold 9.87 electrons, and dxy + dx²−y² − (dxz + dyz)/2 − dz² is 0.00, with z along the axis of Vzz. These counts move charge from anions to cations, so they compare only between sites with like neighbours, and to about 0.03 electron. A positive imbalance makes Vzz more positive, but uneven p orbitals, which aren't counted, often outweigh it."]}, "run_times": {"this_property": ["r²SCAN+rVV10 single point with electric field gradients (16 atoms, 80 k-points): 18 s on 16 vCPUs (Intel Xeon).", "r²SCAN+rVV10 single point (16 atoms, 80 k-points): 44 s on 16 vCPUs (Intel Xeon).", "Together these used 17 vCPU-minutes."]}}